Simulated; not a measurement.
{"formula": "PrAlH6", "space_group": "R-3m", "property": "phonon spectrum", "method": {"name": "harmonic phonons by finite displacements in r²SCAN", "program": "Our DFT code for the forces and phonopy 4.13 for the interpolation, with our own scripts for the force constants and sums", "known_error": "In our tests of r²SCAN, 11 of 136 crystals with a measured structure had an imaginary mode, and in 7 crystals whose lowest mode was at 20i to 73i cm⁻¹, VASP's lay within 9 cm⁻¹ of it."}, "notes": ["The force constants are from frozen waves at 13 distinct wavevectors, on a superlattice that is at least 17 Å across.", "The LO–TO splitting is from Born charges and ε∞ found by perturbation theory in our DFT code with r²SCAN.", "The zone's boundary is listed only where a wave doubles the cell.", "The dispersion's lines are in the reciprocal axes of the conventional cell, and run from Γ up to the wave that doubles the primitive cell. A point with * is interpolated, which is least sure for the lowest branches, and can make a real mode imaginary. At ζ = 0 the longitudinal modes have their shift for that direction.", "A negative frequency is an imaginary one.", "Wavevectors q are in the reciprocal axes of the conventional cell. After ≡ comes the shortest equivalent one.", "Our tests of these vibrations against measurement had no crystal with a partly filled 4f shell in the core.", "The remaining notes are on the crystal's structure and ground state.", "Pr is calculated as trivalent, with its 4f electrons held in the core, so their moment and levels are left out. Its PAW file is pslibrary's, regenerated with an added f projector that was set by agreement with VASP.", "The gap in r²SCAN is usually too narrow, but the 4f levels that are left out, above all Pr's and Tb's, can really lie inside a wide gap, and make the real one narrower still."], "caution": "Some of these results are doubtful; see the notes after them.", "structure": {"cell": {"a": 6.474, "c": 6.234}, "sites": [["Pr", "3a", 0, 0, 0], ["Al", "3b", 0, 0, 0.5], ["H", "18h", 0.1186, 0.8814, 0.6747]], "relaxed_in": "r²SCAN", "starting_structure": "a calculated one from the Materials Project"}, "values": {"has_imaginary_modes": true, "most_imaginary_frequency_cm-1": -137, "most_imaginary_at": "Γ", "highest_frequency_cm-1": 1713, "optical_frequencies_at_gamma_cm-1": [-137, 181, 181, 284, 670, 670, 757, 787, 789, 789, 881, 881, 1005, 1005, 1116, 1411, 1411, 1474, 1474, 1535, 1713], "frequencies_at_zone_boundary_cm-1": {"q = (1/2, 0, 1/2)": [74, 91, 156, 210, 244, 325, 395, 587, 589, 663, 747, 839, 914, 946, 1002, 1005, 1032, 1098, 1337, 1383, 1524, 1526, 1633, 1690], "q = (0, 1/2, 1)": [81, 102, 106, 196, 249, 302, 537, 608, 640, 745, 763, 804, 895, 921, 923, 936, 991, 1141, 1383, 1424, 1492, 1518, 1569, 1704], "q = (0, 0, 3/2) ≡ (0, 1, 1/2)": [126, 126, 144, 245, 245, 317, 477, 508, 508, 663, 871, 871, 916, 916, 978, 1010, 1010, 1041, 1436, 1436, 1454, 1454, 1603, 1695]}, "dispersion_cm-1": {"(ζ, 0, 0)": {"ζ = 0": [-137, 0, 0, 0, 181, 225, 284, 670, 757, 787, 789, 789, 803, 881, 994, 1005, 1005, 1116, 1411, 1474, 1474, 1535, 1582, 1713], "ζ = 3/8*": [60, 71, 105, 185, 226, 300, 346, 665, 694, 733, 771, 786, 852, 903, 975, 987, 1007, 1114, 1386, 1390, 1486, 1579, 1586, 1701], "ζ = 3/4": [91, 103, 113, 218, 240, 314, 440, 624, 650, 690, 826, 828, 876, 925, 933, 957, 993, 1135, 1366, 1387, 1505, 1506, 1614, 1694], "ζ = 9/8*": [94, 109, 109, 225, 240, 316, 410, 607, 630, 706, 837, 844, 876, 928, 928, 960, 983, 1148, 1373, 1376, 1501, 1503, 1615, 1695], "ζ = 3/2": [81, 102, 106, 196, 249, 302, 537, 608, 640, 745, 763, 804, 895, 921, 923, 936, 991, 1141, 1383, 1424, 1492, 1518, 1569, 1704]}, "(ζ, ζ, 0)": {"ζ = 0": [-137, 0, 0, 0, 181, 225, 284, 670, 757, 787, 789, 789, 803, 881, 994, 1005, 1005, 1116, 1411, 1474, 1474, 1535, 1582, 1713], "ζ = 1/6*": [48, 57, 92, 167, 226, 273, 297, 670, 726, 742, 771, 777, 846, 893, 986, 989, 1011, 1114, 1382, 1432, 1469, 1575, 1585, 1703], "ζ = 1/4": [66, 74, 112, 182, 230, 299, 394, 634, 687, 752, 755, 783, 869, 901, 975, 980, 1001, 1120, 1358, 1430, 1469, 1576, 1586, 1700], "ζ = 1/3*": [77, 88, 115, 188, 239, 299, 483, 610, 650, 748, 762, 789, 886, 906, 959, 963, 994, 1129, 1357, 1430, 1474, 1558, 1584, 1700], "ζ = 1/2": [81, 102, 106, 196, 249, 302, 537, 608, 640, 745, 763, 804, 895, 921, 923, 936, 991, 1141, 1383, 1424, 1492, 1518, 1569, 1704]}, "(0, 0, ζ)": {"ζ = 0": [-137, 0, 0, 0, 181, 181, 334, 670, 670, 787, 789, 789, 881, 881, 1005, 1005, 1116, 1171, 1411, 1411, 1474, 1474, 1578, 1713], "ζ = 3/8*": [53, 53, 120, 132, 209, 209, 322, 638, 638, 745, 745, 777, 942, 942, 995, 995, 1055, 1176, 1383, 1383, 1503, 1503, 1595, 1711], "ζ = 3/4": [92, 92, 126, 234, 234, 309, 333, 600, 600, 747, 820, 820, 908, 915, 915, 996, 996, 1170, 1358, 1358, 1513, 1513, 1613, 1699], "ζ = 9/8*": [103, 117, 117, 234, 234, 313, 427, 589, 589, 697, 854, 860, 860, 955, 955, 961, 961, 1133, 1384, 1384, 1495, 1495, 1615, 1696], "ζ = 3/2": [126, 126, 144, 245, 245, 317, 477, 508, 508, 663, 871, 871, 916, 916, 978, 1010, 1010, 1041, 1436, 1436, 1454, 1454, 1603, 1695]}}, "density_of_states": {"bin_width_cm-1": 100, "percent_of_modes": [6, 7, 8, 5, 2, 3, 8, 6, 6, 15, 5, 3, 0, 5, 7, 7, 4, 2], "percent_imaginary": "<0.1"}, "mean_frequency_cm-1": null, "zero_point_energy_meV_per_atom": null, "vibrational_entropy_J_per_K_mol_atoms": null, "isochoric_heat_capacity_J_per_K_mol_atoms": null}, "ground_state": {"method": "r²SCAN", "program": "our DFT code", "energy_above_hull_meV_per_atom": 0, "magnetic_order_without_4f_moments": "none"}, "notes_on_the_results": {"notes": ["There are imaginary modes at 1 of the 13 wavevectors that were calculated. The lowest calculated mode is 137i cm⁻¹ at Γ. It has 100% of its kinetic energy on H, and moves the atoms mostly perpendicular to c. H moves furthest. So the crystal would distort at 0 K, unless zero-point motion prevents it. Heat can make such a structure stable, which harmonic phonons can't show.", "The optical frequencies at Γ are without the shift of the longitudinal modes, which takes none above the highest.", "The sums over the modes don't count as values, since they need every mode to be real. With every imaginary mode taken as a real one of the same size, the sums over the zone give a mean frequency of 834 cm⁻¹, a zero-point energy of 155.1 meV per atom, and at 298 K an entropy of 9.9 and a heat capacity of 10.2 J/(K·mol of atoms). The lowest gap in the spectrum runs from 1179 to 1337 cm⁻¹."]}, "run_times": {"this_property": ["Our DFT code, r²SCAN single point, 9 runs (8 atoms, 8×8×8 k-mesh): 7 to 19 s each on 4 vCPUs (AMD EPYC), summing to 2.2 min.", "Our DFT code, r²SCAN single point, 84 runs: from 9 s (16 atoms, 256 k-points) to 27 s (32 atoms, 128 k-points) on 16 vCPUs, summing to 22 min.", "Our DFT code, r²SCAN DFPT permittivity and Born charges with their ground state (8 atoms, 128 k-points, 128-point k-mesh for the field's response in a reduced basis, 768-point k-mesh for the sum of the electric susceptibility): 27 s on 4 vCPUs (AMD EPYC).", "phonopy, phonon spectrum and thermal properties from given force constants (8 atoms): 4 s on 4 vCPUs (AMD EPYC).", "phonopy, phonon density of states from given force constants (8 atoms): 3 s on 4 vCPUs (AMD EPYC).", "phonopy, phonon dispersion from given force constants (8 atoms): 2 s on 4 vCPUs (AMD EPYC).", "Together these used 6.0 vCPU-hours."]}}